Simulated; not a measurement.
{"material": "WNi₄ on Ge(111)", "family": "metallic compounds on silicon and germanium", "design": {"semiconductor": "Ge", "face": "(111)", "contact": "WNi4"}, "name": "WNi₄ on Ge(111)", "semiconductor": "Ge", "semiconductor_face": "(111)", "contact": "WNi4", "contact_structure": "relaxed from COD 1523560", "contact_space_group": "I4/m", "spin": "none, so any magnetic order is left out", "terminating_element": null, "segregated_element": null, "method": "Periodic cells of alternating semiconductor and contact, each with two interfaces and its own orientation of the contact, which takes the strain. The learned potential PET-MAD chose each cell's endings and arrangement. Our DFT code then relaxed all but the semiconductor's middle in r²SCAN (PAW, 480 eV). A barrier joins r²SCAN's Fermi level to the bulk's HSE06 band edges through the electrostatic potential in that middle, with spin–orbit coupling in the valence edge. It and the interface energy are means of the cell's two interfaces. The interface energy is against the bulk semiconductor and the strained contact, whose strain energy is the learned potential's, at the chemical potentials given, which are in the middle of any range that is left free, and against the pure element for any added atoms. That with no reservoir has each cell at the potentials that favour it least, of those that the two crystals allow. A relaxation has settled once its forces are under 0.12 eV/Å and the next step promises under 0.03 eV, or once they are under 0.35 eV/Å and two steps have gained under 0.03 eV.", "check_against_measurements": {"summary": "This method failed its comparison with measurements on such contacts. Against published barriers of 12 compound contacts on Si and Ge, half of them sputtered nitrides and most with one reading, it was 0.30 eV off (root mean square). The difference between two contacts was 0.36 eV off, which is worse than the 0.26 eV of predicting none, and had the right sign in only 7 of 18 pairs that differ by 0.2 eV or more. Three of the nitrides, including the worst miss, had an amorphous layer at the interface, which the calculation lacks, but it fails without them too. SiGe and interface energies are unchecked. So these values are this method's, and aren't known to be a real contact's.", "properties": {}}, "known_limit": "In the comparison with measurements, six of the seven contacts on Ge whose electron barriers were calculated under 0.35 eV measure 0.49 to 0.60 eV. So a low calculated electron barrier on Ge, or a high one for holes, is probably not a real contact's.", "notes": ["with one cell, the barrier is that of the arrangement found, and another search could give a different one", "every interface is clean and at 0 K; the search lets the outer 3 to 4 Å of each crystal mix, which for a reactive metal can take up most or all of the contact, as that may be only 11 Å thick", "the search is short and can miss the lowest arrangement, and the barriers have no image lowering or band bending", "the k-mesh is shifted to leave out the zone's centre, so states at a band's very edge aren't sampled; a negative barrier means that the Fermi level lies in the band, and its size is rough", "VASP supplied the band edges' small steps from the k-mesh to the true extrema, and the spin–orbit shift"], "electron_barrier_eV": 0.63, "hole_barrier_eV": 0.02, "hse06_band_gap_eV": 0.65, "interface_energy_J_per_m2": 0.39, "interface_energy_with_no_reservoir_J_per_m2": 0.47, "values_are": "means over the cells", "cells_without_a_result": 0, "barrier_standard_error_eV": 0.14, "barrier_standard_error_is": "from the 0.14 eV by which such a contact's cells usually scatter", "chemical_potentials_against_the_elements_eV": {"Ge": 0.0, "W": -0.15, "Ni": -0.04}, "cells": [{"contact_face": "(110)", "contact_strains_percent": [-0.1, -1.1], "area_angstrom2": 55.8, "formula": "Ge58Ni63W12", "electron_barrier_eV": 0.63, "hole_barrier_eV": 0.02, "interface_energy_J_per_m2": 0.39, "depth_of_the_deepest_atom_whose_bonding_differs_from_the_bulks_angstrom": 4.0, "k_mesh": [4, 4, 1], "largest_force_eV_per_angstrom": 0.033, "relaxation_settled": true, "thickest_mixed_layer_angstrom": 1.5, "contact_atoms": 75, "contact_atoms_over_3.6_angstrom_from_the_semiconductors": 41, "structure_from_the_learned_potential": {"lattice_angstrom": [[0.0, 6.951, 0.0], [-8.027, 0.0, 0.0], [2.265, -2.944, 38.076]], "species": ["W", "W", "W", "W", "Ni", "Ni", "Ni", "Ni", "Ni", "Ni", "Ni", "Ni", "Ni", "Ni", "Ni", "Ni", "Ni", "Ni", "Ni", "Ni", "Ge", "Ge", "Ge", "Ge", "Ni", "Ge", "Ge", "Ge", "Ge", "Ge", "Ge", "Ge", "Ge", "Ge", "Ge", "Ge", "Ge", "Ge", "Ge", "Ge", "Ge", "Ge", "Ge", "Ge", "Ge", "Ge", "Ge", "Ge", "Ge", "Ge", "Ge", "Ge", "Ge", "Ge", "Ge", "Ge", "Ge", "Ge", "Ge", "Ge", "Ge", "Ge", "Ge", "Ge", "Ge", "Ge", "Ge", "Ge", "Ge", "Ge", "Ge", "Ge", "Ge", "Ge", "Ge", "Ge", "Ni", "Ge", "Ni", "Ni", "Ge", "Ni", "Ni", "Ge", "Ni", "Ni", "Ni", "Ni", "Ni", "Ni", "Ni", "Ni", "Ni", "W", "W", "W", "W", "Ni", "Ni", "Ni", "Ni", "Ni", "Ni", "Ni", "Ni", "Ni", "Ni", "Ni", "Ni", "Ni", "Ni", "Ni", "Ni", "W", "W", "W", "W", "Ni", "Ni", "Ni", "Ni", "Ni", "Ni", "Ni", "Ni", "Ni", "Ni", "Ni", "Ni", "Ni", "Ni", "Ni", "Ni"], "cartesian_positions_angstrom": [[-1.494, 4.266, -14.808], [-5.505, 2.531, -14.816], [-5.51, 6.003, -14.813], [-1.5, 0.785, -14.804], [-3.114, 2.528, -14.004], [-7.124, 4.275, -14.004], [-7.126, 0.771, -13.975], [-3.108, 6.012, -13.964], [-4.679, 0.775, -13.234], [-0.674, 6.015, -13.215], [-0.69, 2.508, -13.204], [-4.693, 4.29, -13.194], [-6.366, 2.53, -12.454], [-2.365, 4.249, -12.408], [-2.341, 0.813, -12.355], [-6.332, 5.986, -12.363], [-3.917, 2.534, -11.602], [-7.93, 4.27, -11.579], [-7.981, 0.655, -11.288], [-3.936, 6.063, -11.199], [-5.535, 0.811, -11.055], [-1.579, 5.95, -11.03], [-5.55, 4.226, -10.95], [-1.468, 2.577, -10.932], [-6.924, 2.4, -10.018], [-0.048, 0.099, -8.877], [-3.957, 6.867, -8.857], [-1.908, 3.355, -8.58], [-5.91, 3.594, -8.379], [-5.978, 1.111, -7.87], [-7.998, 4.724, -7.804], [-3.848, 4.662, -7.765], [-2.026, 1.071, -7.767], [-6.02, 1.158, -5.325], [0.0, 4.634, -5.325], [-2.007, 1.158, -5.325], [-4.013, 4.634, -5.325], [-4.013, 2.317, -4.506], [-6.02, 5.793, -4.506], [0.0, 2.317, -4.506], [-2.007, 5.793, -4.506], [-4.013, 2.317, -2.048], [-6.02, 5.793, -2.048], [0.0, 2.317, -2.048], [-2.007, 5.793, -2.048], [-2.007, 3.476, -1.229], [-4.013, 6.951, -1.229], [-6.02, 3.476, -1.229], [0.0, 6.951, -1.229], [-2.007, 3.476, 1.229], [-4.013, 6.951, 1.229], [-6.02, 3.476, 1.229], [0.0, 6.951, 1.229], [0.0, 4.634, 2.048], [-2.007, 1.158, 2.048], [-4.013, 4.634, 2.048], [-6.02, 1.158, 2.048], [0.0, 4.634, 4.506], [-2.007, 1.158, 4.506], [-4.013, 4.634, 4.506], [-6.02, 1.158, 4.506], [-6.02, 5.793, 5.325], [0.0, 2.317, 5.325], [-2.007, 5.793, 5.325], [-4.013, 2.317, 5.325], [-8.041, 2.291, 7.738], [-4.14, 2.278, 7.782], [-1.998, 5.891, 7.815], [-5.873, 5.813, 7.873], [-2.088, 3.5, 8.29], [-7.928, 6.908, 8.629], [-6.137, 3.471, 8.727], [-3.892, 0.117, 8.97], [-1.957, 3.056, 10.61], [-7.226, 3.106, 11.08], [-7.63, 6.544, 11.113], [-3.409, 1.097, 11.163], [-5.05, 6.551, 11.868], [-0.851, 1.431, 11.879], [-0.833, 4.689, 11.93], [-4.73, 3.04, 12.09], [-6.391, 4.783, 12.583], [-6.448, 1.362, 12.599], [-2.274, 6.513, 12.62], [-2.488, 3.039, 12.822], [-4.027, 4.918, 13.457], [-0.007, 6.542, 13.518], [-4.053, 1.237, 13.575], [-0.008, 3.067, 13.582], [-1.664, 4.803, 14.332], [-1.654, 1.304, 14.35], [-5.674, 6.531, 14.345], [-5.651, 3.072, 14.352], [-7.268, 1.323, 15.164], [-7.275, 4.8, 15.164], [-3.267, 3.068, 15.196], [-3.261, 6.525, 15.263], [-4.884, 4.797, 15.968], [-4.882, 1.323, 15.968], [-0.855, 6.533, 15.964], [-0.872, 3.061, 15.971], [-2.452, 4.79, 16.811], [-2.456, 1.332, 16.805], [-6.471, 6.536, 16.8], [-6.474, 3.061, 16.797], [-4.072, 6.535, 17.597], [-4.067, 3.061, 17.588], [-0.051, 1.322, 17.575], [-0.05, 4.799, 17.576], [-1.642, 6.537, 18.401], [-1.639, 3.06, 18.407], [-5.656, 1.325, 18.402], [-5.657, 4.797, 18.404], [-3.254, 1.324, 19.226], [-3.254, 4.796, 19.23], [-7.268, 3.059, 19.219], [-7.268, 6.536, 19.216], [-4.87, 6.534, 20.038], [-4.869, 3.06, 20.035], [-0.853, 1.321, 20.032], [-0.852, 4.798, 20.03], [-2.441, 6.537, 20.848], [-2.443, 3.059, 20.852], [-6.458, 1.32, 20.853], [-6.459, 4.798, 20.853], [-4.054, 1.319, 21.632], [-4.055, 4.8, 21.638], [-0.041, 3.057, 21.636], [-0.038, 6.537, 21.635], [-1.625, 1.328, 22.46], [-1.626, 4.794, 22.445], [-5.644, 3.061, 22.446], [-5.641, 6.53, 22.465]]}, "structure_relaxed_in_r2scan": {"lattice_angstrom": [[0.0, 6.951, 0.0], [-8.027, 0.0, 0.0], [2.294, -2.941, 38.067]], "species": ["W", "W", "W", "W", "Ni", "Ni", "Ni", "Ni", "Ni", "Ni", "Ni", "Ni", "Ni", "Ni", "Ni", "Ni", "Ni", "Ni", "Ni", "Ni", "Ge", "Ge", "Ge", "Ge", "Ni", "Ge", "Ge", "Ge", "Ge", "Ge", "Ge", "Ge", "Ge", "Ge", "Ge", "Ge", "Ge", "Ge", "Ge", "Ge", "Ge", "Ge", "Ge", "Ge", "Ge", "Ge", "Ge", "Ge", "Ge", "Ge", "Ge", "Ge", "Ge", "Ge", "Ge", "Ge", "Ge", "Ge", "Ge", "Ge", "Ge", "Ge", "Ge", "Ge", "Ge", "Ge", "Ge", "Ge", "Ge", "Ge", "Ge", "Ge", "Ge", "Ge", "Ge", "Ge", "Ni", "Ge", "Ni", "Ni", "Ge", "Ni", "Ni", "Ge", "Ni", "Ni", "Ni", "Ni", "Ni", "Ni", "Ni", "Ni", "Ni", "W", "W", "W", "W", "Ni", "Ni", "Ni", "Ni", "Ni", "Ni", "Ni", "Ni", "Ni", "Ni", "Ni", "Ni", "Ni", "Ni", "Ni", "Ni", "W", "W", "W", "W", "Ni", "Ni", "Ni", "Ni", "Ni", "Ni", "Ni", "Ni", "Ni", "Ni", "Ni", "Ni", "Ni", "Ni", "Ni", "Ni"], "cartesian_positions_angstrom": [[-1.502, 4.264, -14.813], [-5.511, 2.527, -14.823], [-5.526, 6.007, -14.825], [-1.516, 0.782, -14.815], [-3.113, 2.529, -13.999], [-7.123, 4.275, -14.003], [-7.127, 0.763, -13.968], [-3.11, 6.016, -13.956], [-4.674, 0.776, -13.239], [-0.683, 6.017, -13.214], [-0.692, 2.504, -13.215], [-4.7, 4.293, -13.207], [-6.364, 2.531, -12.452], [-2.366, 4.258, -12.404], [-2.34, 0.811, -12.353], [-6.327, 5.99, -12.367], [-3.91, 2.551, -11.614], [-7.924, 4.255, -11.608], [-7.986, 0.644, -11.232], [-3.937, 6.056, -11.148], [-5.534, 0.807, -11.073], [-1.589, 5.947, -11.027], [-5.562, 4.232, -10.95], [-1.476, 2.579, -10.941], [-6.89, 2.393, -10.01], [-0.027, 0.128, -8.847], [-3.958, 6.876, -8.847], [-1.899, 3.364, -8.579], [-5.926, 3.611, -8.356], [-5.962, 1.122, -7.856], [-8.012, 4.754, -7.803], [-3.845, 4.658, -7.776], [-2.025, 1.078, -7.771], [-6.02, 1.158, -5.325], [0.0, 4.634, -5.325], [-2.007, 1.158, -5.325], [-4.013, 4.634, -5.325], [-4.013, 2.317, -4.506], [-6.02, 5.793, -4.506], [0.0, 2.317, -4.506], [-2.007, 5.793, -4.506], [-4.013, 2.317, -2.048], [-6.02, 5.793, -2.048], [0.0, 2.317, -2.048], [-2.007, 5.793, -2.048], [-2.007, 3.476, -1.229], [-4.013, 6.951, -1.229], [-6.02, 3.476, -1.229], [0.0, 6.951, -1.229], [-2.007, 3.476, 1.229], [-4.013, 6.951, 1.229], [-6.02, 3.476, 1.229], [0.0, 6.951, 1.229], [0.0, 4.634, 2.048], [-2.007, 1.158, 2.048], [-4.013, 4.634, 2.048], [-6.02, 1.158, 2.048], [0.0, 4.634, 4.506], [-2.007, 1.158, 4.506], [-4.013, 4.634, 4.506], [-6.02, 1.158, 4.506], [-6.02, 5.793, 5.325], [0.0, 2.317, 5.325], [-2.007, 5.793, 5.325], [-4.013, 2.317, 5.325], [-8.056, 2.286, 7.75], [-4.157, 2.273, 7.788], [-2.008, 5.89, 7.822], [-5.869, 5.825, 7.883], [-2.107, 3.498, 8.278], [-7.933, 6.894, 8.632], [-6.15, 3.475, 8.708], [-3.892, 0.113, 8.958], [-1.949, 3.043, 10.598], [-7.224, 3.112, 11.052], [-7.578, 6.543, 11.131], [-3.402, 1.094, 11.152], [-5.034, 6.556, 11.88], [-0.833, 1.436, 11.875], [-0.827, 4.688, 11.905], [-4.714, 3.036, 12.084], [-6.381, 4.771, 12.568], [-6.448, 1.377, 12.592], [-2.277, 6.522, 12.633], [-2.478, 3.011, 12.81], [-4.025, 4.936, 13.446], [-0.006, 6.538, 13.51], [-4.051, 1.222, 13.56], [-0.009, 3.065, 13.556], [-1.668, 4.807, 14.32], [-1.664, 1.304, 14.337], [-5.684, 6.531, 14.336], [-5.656, 3.068, 14.353], [-7.27, 1.33, 15.15], [-7.276, 4.797, 15.153], [-3.274, 3.07, 15.189], [-3.262, 6.517, 15.264], [-4.884, 4.797, 15.961], [-4.874, 1.323, 15.955], [-0.847, 6.535, 15.936], [-0.866, 3.064, 15.929], [-2.457, 4.785, 16.79], [-2.462, 1.337, 16.78], [-6.478, 6.538, 16.772], [-6.475, 3.06, 16.775], [-4.082, 6.534, 17.595], [-4.078, 3.061, 17.591], [-0.055, 1.327, 17.568], [-0.054, 4.795, 17.569], [-1.651, 6.536, 18.384], [-1.65, 3.06, 18.399], [-5.667, 1.323, 18.397], [-5.67, 4.799, 18.395], [-3.249, 1.325, 19.213], [-3.254, 4.796, 19.217], [-7.269, 3.061, 19.205], [-7.267, 6.536, 19.198], [-4.861, 6.536, 20.027], [-4.859, 3.06, 20.025], [-0.843, 1.32, 20.018], [-0.844, 4.8, 20.016], [-2.431, 6.537, 20.825], [-2.435, 3.062, 20.83], [-6.449, 1.32, 20.834], [-6.453, 4.797, 20.834], [-4.045, 1.318, 21.632], [-4.052, 4.803, 21.64], [-0.036, 3.055, 21.639], [-0.028, 6.538, 21.633], [-1.621, 1.326, 22.455], [-1.619, 4.798, 22.435], [-5.639, 3.059, 22.44], [-5.635, 6.532, 22.46]]}}], "notes_on_the_results": {"notes": ["the search could add or remove atoms at the chemical potentials given, as if from a reservoir, and the interface energy includes what that gained; had the two crystals been their only source, with pure elements left over, the same cells would give 0.47 J/m², or less if those elements reacted in turn"]}, "run_times": ["structure search with the learned potential PET-MAD, 2 runs (91 to 133 atoms): 422 to 656 s each on 16 vCPUs (AMD EPYC).", "r²SCAN relaxation in our DFT code (133 atoms): 145 s on 16 vCPUs (AMD EPYC).", "r²SCAN single point in our DFT code (133 atoms): 1,146 s on 16 vCPUs (AMD EPYC)."]}